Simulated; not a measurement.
{"formula": "Rb3MgH5", "space_group": "I4/mcm", "property": "vacancy", "of": {"defect": "Mg vacancy", "charge": 0}, "method": {"name": "r²SCAN supercell, relaxed in a fixed cell", "program": "dft", "known_error": "In 25 pure metals the vacancy's energy was 0.3 eV from the measured one on average and up to 1.1 eV off, and five vacancies other than O's in compounds with a gap were 0.2 to 1.1 eV too low; no alloy or metallic compound was checked, and of magnetic compounds only two oxides, whose O vacancies were 0.3 and 0.9 eV too high."}, "notes": ["It is in a supercell of 72 atoms that repeats every 11.2 Å.", "In the compound the chemical potential of Mg is at most its element's, and wherever it is lower, the vacancy costs less by as much.", "Only the neutral defect was calculated, though in a crystal with a gap a charged one may cost less.", "The remaining notes are on the crystal's structure and ground state.", "The gap in r²SCAN is typically 20 to 30% too narrow, by our tests."], "caution": "Some of these results are doubtful; see the notes after them.", "values": {"formation_energy_with_its_atom_put_in_its_element_eV": 1.9, "element_as": "hcp Mg (space group P6_3/mmc)", "change_of_net_moment_muB": 0.0}, "structure": {"cell": {"a": 7.885, "c": 12.296}, "sites": [["Rb", "4a", 0, 0, 0.25], ["Rb", "8h", 0.1794, 0.6794, 0], ["Mg", "4b", 0, 0.5, 0.25], ["H", "4c", 0, 0, 0], ["H", "16l", 0.1308, 0.6308, 0.3418]], "relaxed_in": "r²SCAN", "starting_structure": "a calculated one from the Materials Project"}, "ground_state": {"method": "r²SCAN", "program": "dft", "energy_above_hull_meV_per_atom": 15, "magnetic_order": "none"}, "notes_on_the_results": {"notes": ["With no atom moved, it would take 6.55 eV in a run without spin, and perhaps far less with spin. In the unrelaxed cell, electrons or holes crowd the bands, for which our own rough estimate has taken 0.27 eV off. Without such corrections, relaxing gains 4.92 eV.", "Relaxing moves the nearest atoms: 4 H by between 0.71 Å inwards and 0.21 Å outwards. That counts only the distance from the site, and the whole move is up to 2.48 Å. The distances that shorten by 0.4 Å or more, to under 3.6 Å, are 1 H–H from 3.06 to 0.76 Å, 1 H–Rb from 4.24 to 2.99 Å, 1 H–Rb from 5.44 to 3.10 Å, 1 H–H from 3.06 to 2.24 Å and 1 H–H from 3.49 to 3.08 Å.", "The crystal's gap in r²SCAN is 3.46 eV, and the vacancy leaves no level deep in it, and no free electrons or holes.", "A learned potential (PET-OMat) gave DFT its first guess. It also pushed the atoms around this vacancy to look for other minima, and the lowest that it reached in that way led DFT to the form that counts. Such a search can miss a still lower one. Two further starting structures for DFT had a new bond between two of the vacancy's anions. Those gave no clearly lower form. Also relaxed: the same site from a starting structure with bonded anions, 0.10 eV higher (its largest move is H's 1.45 Å and its shortest new contact is H–H at 0.75 Å); the same site from a starting structure with bonded anions, 0.37 eV higher (its largest move is H's 1.09 Å and its shortest new contact is H–H at 0.74 Å); the same site from the undistorted crystal, 2.44 eV higher (its largest move is H's 1.18 Å, its shortest new contact is H–H at 1.40 Å and its highest filled level lies about 0.6 eV above the valence band)."]}, "run_times": {"this_property": ["The learned potential PET-OMat, relaxations of a supercell with a vacancy (71 atoms, 1 defect position): 59 s on 16 vCPUs (AMD EPYC).", "r²SCAN relaxation in a fixed cell, 5 runs (4 k-points): from 13 s (71 atoms, 9 steps) to 31 s (71 atoms, 17 steps) on 16 vCPUs (AMD EPYC), summing to 86 s.", "r²SCAN single point, 10 runs (71 atoms): from 10 s (4 k-points, spin-polarised) to 3.6 min (3×3×3 k-mesh) on 16 vCPUs, summing to 7.7 min.", "r²SCAN single point, 3 runs: from 3 s (18 atoms, 16 k-points) to 20 s (71 atoms, 4 k-points) on 4 vCPUs (AMD EPYC), summing to 28 s.", "Together these used 2.7 vCPU-hours.", "Its runs, timed or not, include those on the perfect crystal, but not any shared ones behind its element's energy."]}}